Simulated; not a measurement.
{"material": "amorphous SiO₂/largely crystalline HfO₂ with an oxide layer of 75% P and 25% Ga", "family": "dipole layers between amorphous silica and largely crystalline hafnia", "design": {"dopant": "P", "codopant": "Ga", "share": 25}, "added_cations_1e14_per_cm2": {"Ga": 1.81, "P": 5.44}, "method": "Learned potentials made this structure. NEP89 quenched the two films, and PET-MAD relaxed them, and then, with every mass set to 25 u, melted the middle of the stack at 5000 K, held it at 3200 K for 4.5 ps, cooled it to 1400 K in 9 ps and then to 100 K, and relaxed it. r²SCAN at 500 eV (PAW, Γ point, dipole correction) then relaxed it for up to 12 steps, towards 0.12 eV/Å. Atoms tagged 0 stayed where the potentials put them, and those tagged 2 moved as one body. The undoped stacks' and crystalline oxides' values were calculated beforehand in the DFT code, with the same PAW files. A threshold shift is the vacuum step of a blank, which is the same stack with a layer of HfO₂, less this stack's. In trials with P alone, no chain of bonds joined the silica to the hafnia in 3 of 16 cells. The shift of such a cell is that of two separate faces with the oxide between them, and not of a bonded gate stack.", "check_against_measurements": "This method missed its check: for six elements, differences between mean shifts were 0.32 V off, where 0.25 was allowed and predicting no change gives 0.44. That supports a large change's direction, and not its size. The other quantities are unchecked. No measured shift was compared for Ga. No measured shift was compared for P.", "limits": "There is no silicon channel, gate metal or fixed charge, and the layer was put at the interface by hand. The potentials have no explicit long-range electrostatics. PET-MAD's energies favour large dipoles more than r²SCAN's do, so it probably exaggerates differences between layers. The slab's free faces can set its gap. The melt's height is fixed by an assumed volume for each oxide, which the added thickness mostly repeats.", "note": "This is one small glass. Its step scatters from glass to glass by 0.6 to 1.2 V, depending on the layer, so only the mean of many is a prediction. A state's shares are as the DFT code divides it among the atoms, and another division would give other shares.", "zero_of_the_shifts": "The blank only adds HfO₂ to HfO₂, which should shift nothing, yet its vacuum step lies 0.26 ± 0.05 V from that of the stack with no layer, for an unknown cause. So the zero of these shifts is unsure by about that much, and those from the blank were mostly more negative than the measured ones.", "threshold_shift_of_all_cells_V": {"mean": -0.287, "standard_error": 0.1, "cells": 124, "mean_from_the_stack_with_no_layer": -0.021}, "r2SCAN": {"vacuum_step_hafnia_less_silica_eV": 0.186, "slab_gap_eV": 3.519, "highest_filled_state_shares": {"O": 0.95, "Si": 0.0, "Hf": 0.05, "P": 0.0, "Ga": 0.0}, "lowest_empty_state_shares": {"O": 0.67, "Si": 0.25, "Hf": 0.01, "P": 0.01, "Ga": 0.06}, "threshold_shift_V": -1.863, "largest_force_left_eV_per_angstrom": 0.097, "dopants": {"Ga": {"effective_coordination_number": 3.77, "oxygen_bond_angstrom": 1.846, "share_of_its_oxygens_on_Si": 0.38, "share_of_its_oxygens_on_Hf": 0.25}, "P": {"effective_coordination_number": 3.94, "oxygen_bond_angstrom": 1.536, "share_of_its_oxygens_on_Si": 0.17, "share_of_its_oxygens_on_Hf": 0.65}}, "Si_O_Si_bridges": 44, "oxygens_on_one_Si": 8, "O_O_bonds": 0}, "structure_from_the_learned_potentials": {"cell_angstrom": [10.5, 10.5, 29.0], "elements": "O O O O Si O O Si Si Si O O Si O O O O Si Si O O O O O Si Si O Si O O O O O Si Si Si O Si Si Si Si O O O O O O Si O O O O O O O O O O Si Si Si O O Si O O Si O O O Si O O O Hf O O Hf O O O Hf O O Hf O Hf Hf O O O O Hf Hf Hf O O O Hf Hf O O O O O O O Hf Hf Hf Hf O O Hf Hf O O O O Hf O O Hf Hf O Hf O Hf O O O Hf O O O O O O Hf O O O O O P O O O Ga O O O O P O P O O P O P O Ga O O O P O O O", "tags": "01001011111001110110111010011010100000000111001001101010000100000110111021211212122221222112111221122222221111111222111112112112121212122222121111111111111111111111111111", "positions_angstrom": [[6.782, 2.084, 7.243], [9.931, 8.416, 10.092], [2.41, 1.189, 8.041], [6.141, 0.869, 5.004], [0.403, 7.548, 11.111], [6.708, 7.78, 6.272], [5.785, 7.3, 11.769], [9.486, 1.02, 11.728], [0.057, 4.859, 9.494], [6.631, 8.71, 11.63], [2.675, 2.998, 11.99], [4.824, 8.987, 5.125], [7.979, 6.825, 6.69], [5.132, 2.206, 11.716], [4.607, 6.186, 9.645], [8.353, 6.546, 10.612], [10.348, 5.186, 7.926], [2.548, 0.307, 9.419], [8.51, 7.862, 9.585], [9.706, 1.882, 7.646], [1.547, 0.616, 10.637], [10.064, 10.094, 12.507], [0.566, 6.14, 10.33], [5.014, 4.557, 7.441], [5.322, 0.83, 10.848], [10.426, 5.354, 6.31], [1.465, 5.712, 5.858], [1.111, 3.295, 11.767], [2.285, 9.284, 8.944], [2.702, 5.34, 8.136], [0.931, 3.681, 10.18], [10.083, 3.88, 5.754], [0.132, 2.087, 12.153], [9.359, 0.531, 8.48], [7.016, 2.098, 5.631], [4.957, 0.007, 5.732], [5.346, 5.989, 5.182], [6.513, 0.741, 8.101], [1.21, 9.049, 7.764], [5.143, 7.518, 5.792], [9.977, 2.309, 6.1], [7.248, 8.718, 10.109], [9.516, 8.462, 14.796], [0.717, 4.477, 12.859], [9.336, 6.486, 5.815], [7.905, 10.429, 8.119], [3.996, 0.398, 10.08], [2.366, 6.455, 7.009], [0.948, 1.643, 5.765], [5.772, 10.067, 11.757], [6.319, 1.18, 9.635], [7.331, 5.355, 6.88], [10.053, 7.427, 12.485], [8.602, 1.874, 5.291], [4.017, 3.628, 9.757], [1.222, 7.476, 7.554], [6.362, 3.542, 5.231], [3.753, 7.246, 6.655], [2.174, 0.802, 6.445], [5.35, 5.931, 11.053], [5.979, 4.816, 6.16], [10.334, 9.829, 8.039], [5.356, 10.391, 7.33], [4.13, 4.898, 8.757], [1.809, 9.721, 6.417], [1.759, 8.295, 11.483], [4.092, 3.416, 11.38], [3.577, 0.885, 5.624], [9.335, 0.837, 10.111], [4.55, 4.874, 11.989], [9.327, 8.662, 13.248], [8.545, 7.534, 8.01], [7.572, 5.665, 22.17], [2.91, 10.492, 13.32], [2.32, 6.784, 22.466], [2.367, 7.232, 20.153], [9.209, 6.923, 20.42], [9.322, 1.532, 22.468], [6.14, 9.447, 19.527], [7.57, 8.191, 21.978], [4.001, 7.564, 18.013], [4.07, 4.2, 23.566], [4.062, 2.944, 21.983], [5.821, 8.156, 23.929], [2.32, 1.535, 22.468], [2.226, 4.515, 19.971], [5.822, 6.782, 22.461], [4.07, 9.449, 23.564], [2.323, 5.35, 23.996], [7.327, 2.131, 18.055], [0.97, 9.854, 19.726], [0.567, 8.19, 21.98], [7.515, 7.936, 19.785], [2.462, 2.646, 16.673], [3.834, 3.277, 19.936], [5.824, 5.348, 23.99], [0.569, 2.941, 21.985], [3.715, 10.146, 19.16], [5.281, 0.654, 18.726], [5.822, 1.533, 22.466], [9.321, 2.905, 23.938], [2.318, 8.157, 23.936], [5.821, 0.097, 23.993], [2.322, 0.099, 23.994], [4.07, 0.418, 22.174], [7.57, 2.94, 21.982], [6.602, 4.445, 19.495], [0.552, 7.756, 16.019], [7.942, 2.933, 19.849], [0.701, 3.107, 19.721], [4.213, 8.38, 19.837], [0.589, 6.926, 18.101], [6.772, 6.611, 18.232], [0.57, 9.446, 23.565], [7.571, 9.445, 23.563], [9.322, 0.095, 23.994], [4.116, 3.789, 15.768], [0.54, 9.377, 17.083], [5.725, 7.068, 20.447], [10.319, 0.136, 18.345], [9.468, 4.073, 19.502], [7.572, 0.416, 22.176], [2.405, 6.053, 18.292], [7.808, 3.057, 13.83], [9.32, 8.154, 23.932], [0.334, 8.041, 19.812], [3.974, 2.282, 18.157], [7.572, 4.199, 23.563], [5.734, 1.886, 20.288], [9.32, 5.348, 23.992], [6.263, 4.24, 14.513], [0.572, 4.197, 23.569], [2.382, 1.98, 20.391], [5.82, 2.908, 23.934], [2.361, 6.808, 16.27], [0.572, 0.414, 22.175], [0.573, 5.663, 22.176], [2.32, 2.908, 23.94], [9.323, 6.782, 22.463], [4.062, 8.193, 21.98], [9.465, 1.597, 20.218], [4.07, 5.667, 22.175], [8.788, 0.484, 16.921], [0.9, 1.918, 18.019], [8.062, 5.059, 10.9], [2.671, 0.707, 15.713], [8.192, 4.597, 12.314], [9.006, 4.326, 9.932], [3.997, 7.584, 16.154], [9.502, 3.66, 14.524], [8.167, 1.576, 12.491], [1.643, 8.993, 14.745], [4.08, 9.162, 15.211], [0.394, 4.371, 14.429], [6.216, 0.32, 16.908], [5.316, 4.69, 15.635], [4.485, 5.154, 18.683], [0.271, 5.744, 15.005], [7.474, 1.198, 16.798], [6.203, 4.563, 16.983], [2.812, 9.985, 14.803], [9.05, 9.081, 19.088], [1.649, 10.001, 12.09], [7.421, 1.97, 15.467], [6.587, 4.933, 10.474], [1.391, 3.382, 15.017], [6.01, 5.304, 18.396], [1.885, 4.277, 17.555], [7.779, 8.759, 12.753], [5.043, 6.19, 15.47]]}, "structure_after_r2SCAN": {"cell_angstrom": [10.5, 10.5, 29.0], "elements": "O O O O Si O O Si Si Si O O Si O O O O Si Si O O O O O Si Si O Si O O O O O Si Si Si O Si Si Si Si O O O O O O Si O O O O O O O O O O Si Si Si O O Si O O Si O O O Si O O O Hf O O Hf O O O Hf O O Hf O Hf Hf O O O O Hf Hf Hf O O O Hf Hf O O O O O O O Hf Hf Hf Hf O O Hf Hf O O O O Hf O O Hf Hf O Hf O Hf O O O Hf O O O O O O Hf O O O O O P O O O Ga O O O O P O P O O P O P O Ga O O O P O O O", "tags": "01001011111001110110111010011010100000000111001001101010000100000110111021211212122221222112111221122222221111111222111112112112121212122222121111111111111111111111111111", "positions_angstrom": [[6.782, 2.084, 7.243], [9.901, 8.414, 10.071], [2.41, 1.189, 8.041], [6.141, 0.869, 5.004], [0.352, 7.518, 11.086], [6.708, 7.78, 6.272], [5.732, 7.333, 11.744], [9.474, 1.01, 11.678], [-0.008, 4.829, 9.478], [6.58, 8.74, 11.608], [2.626, 2.966, 11.916], [4.824, 8.987, 5.125], [7.979, 6.825, 6.69], [5.126, 2.26, 11.705], [4.64, 6.196, 9.602], [8.264, 6.568, 10.54], [10.348, 5.186, 7.926], [2.521, 0.306, 9.419], [8.47, 7.896, 9.571], [9.706, 1.882, 7.646], [1.454, 0.555, 10.58], [10.018, 10.088, 12.446], [0.482, 6.101, 10.321], [5.014, 4.557, 7.441], [5.284, 0.868, 10.855], [10.426, 5.354, 6.31], [1.465, 5.712, 5.858], [1.068, 3.276, 11.701], [2.321, 9.282, 8.91], [2.702, 5.34, 8.136], [0.853, 3.622, 10.108], [10.083, 3.88, 5.754], [0.106, 2.074, 12.139], [9.359, 0.531, 8.48], [7.016, 2.098, 5.631], [4.957, 0.007, 5.732], [5.346, 5.989, 5.182], [6.513, 0.741, 8.101], [1.21, 9.049, 7.764], [5.143, 7.518, 5.792], [9.977, 2.309, 6.1], [7.208, 8.756, 10.088], [9.498, 8.505, 14.736], [0.66, 4.521, 12.694], [9.336, 6.486, 5.815], [7.905, 10.429, 8.119], [3.944, 0.47, 10.1], [2.366, 6.455, 7.009], [0.948, 1.643, 5.765], [5.726, 10.095, 11.744], [6.28, 1.179, 9.624], [7.331, 5.355, 6.88], [9.984, 7.428, 12.442], [8.602, 1.874, 5.291], [4.002, 3.625, 9.735], [1.222, 7.476, 7.554], [6.362, 3.542, 5.231], [3.753, 7.246, 6.655], [2.174, 0.802, 6.445], [5.294, 5.953, 11.06], [5.979, 4.816, 6.16], [10.334, 9.829, 8.039], [5.356, 10.391, 7.33], [4.13, 4.898, 8.757], [1.809, 9.721, 6.417], [1.726, 8.239, 11.423], [4.048, 3.434, 11.364], [3.577, 0.885, 5.624], [9.327, 0.848, 10.073], [4.406, 4.929, 11.943], [9.28, 8.682, 13.198], [8.545, 7.534, 8.01], [7.708, 5.796, 21.681], [3.005, 10.587, 13.016], [2.456, 6.915, 21.977], [2.495, 7.394, 19.682], [9.336, 7.056, 19.928], [9.458, 1.664, 21.978], [6.257, 9.578, 19.169], [7.706, 8.322, 21.488], [4.131, 7.638, 17.594], [4.206, 4.331, 23.077], [4.198, 3.075, 21.494], [5.957, 8.288, 23.44], [2.456, 1.666, 21.979], [2.455, 4.731, 19.664], [5.958, 6.914, 21.972], [4.206, 9.58, 23.075], [2.459, 5.481, 23.507], [7.415, 2.09, 17.667], [1.059, 10.02, 19.366], [0.704, 8.322, 21.491], [7.642, 8.045, 19.315], [2.572, 2.682, 16.347], [4.029, 3.402, 19.473], [5.96, 5.48, 23.501], [0.705, 3.072, 21.496], [3.843, 10.25, 18.63], [5.434, 0.75, 18.279], [5.958, 1.664, 21.977], [9.458, 3.036, 23.449], [2.454, 8.288, 23.447], [5.957, 0.228, 23.504], [2.458, 0.23, 23.505], [4.206, 0.549, 21.685], [7.706, 3.072, 21.493], [6.768, 4.53, 18.948], [0.657, 7.797, 15.772], [8.102, 3.033, 19.392], [0.931, 3.344, 19.183], [4.362, 8.527, 19.389], [0.705, 6.915, 17.722], [6.891, 6.721, 17.708], [0.707, 9.577, 23.076], [7.708, 9.576, 23.074], [9.458, 0.227, 23.505], [4.122, 3.954, 15.373], [0.732, 9.397, 16.843], [5.86, 7.153, 19.947], [10.428, 0.291, 17.997], [9.615, 4.179, 19.056], [7.708, 0.547, 21.687], [2.566, 6.137, 17.968], [7.84, 3.106, 13.611], [9.456, 8.285, 23.443], [0.456, 8.194, 19.342], [4.163, 2.38, 17.684], [7.709, 4.33, 23.074], [5.834, 2.026, 19.828], [9.456, 5.479, 23.503], [6.235, 4.273, 14.036], [0.708, 4.328, 23.08], [2.53, 2.156, 19.867], [5.956, 3.039, 23.445], [2.466, 6.833, 15.878], [0.708, 0.545, 21.686], [0.709, 5.794, 21.687], [2.456, 3.039, 23.45], [9.459, 6.913, 21.974], [4.198, 8.324, 21.491], [9.571, 1.661, 19.687], [4.206, 5.798, 21.686], [8.991, 0.61, 16.413], [1.039, 1.98, 17.558], [8.033, 5.086, 10.837], [2.763, 0.787, 15.398], [8.337, 4.668, 12.229], [8.906, 4.342, 9.814], [4.089, 7.622, 15.751], [9.508, 3.676, 14.424], [8.113, 1.583, 12.32], [1.667, 9.127, 14.373], [4.135, 9.233, 14.873], [0.367, 4.425, 14.27], [6.432, 0.192, 16.539], [5.355, 4.79, 15.183], [4.629, 5.231, 18.172], [0.235, 5.8, 14.827], [7.604, 1.171, 16.414], [6.318, 4.66, 16.466], [2.89, 10.071, 14.488], [9.143, 9.215, 18.624], [1.596, 9.938, 12.043], [7.361, 1.993, 15.139], [6.532, 4.902, 10.564], [1.428, 3.479, 14.798], [6.152, 5.408, 17.883], [1.948, 4.257, 17.4], [7.732, 8.773, 12.72], [5.135, 6.292, 14.977]]}, "run_times": ["melt and quench of 2 cells with the learned potential PET-MAD, 64 runs (170 atoms): 2,056 to 5,456 s each on 4 vCPUs (AMD EPYC, Intel Xeon).", "r²SCAN relaxation, 127 runs (170 atoms): 117 to 1,226 s each on 16 vCPUs (AMD EPYC, Intel Xeon).", "HSE06 single point, 4 runs (170 atoms): 515 to 1,251 s each on 16 vCPUs (AMD EPYC, Intel Xeon)."]}